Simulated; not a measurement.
{"formula": "PbS", "space_group": "Fm-3m", "property": "a dopant's or impurity's charge states, levels and formation energy", "of": {"defect": "interstitial Na"}, "series": ["Guests between the atoms in PbS (Fm-3m)", "Na between the atoms in different crystals"], "results": {"r²SCAN+rVV10": {"method": {"name": "r²SCAN+rVV10 supercell at one k-point, searched from several starting structures in PBEsol, corrected for its size, and set against HSE06's band edges, with the energies of the states that are stable or nearly so from a larger supercell of 128 atoms at four k-points", "program": "VASP 6.6.1 for the supercells and the alignment of the band edges, and our DFT code for the host's permittivities, gap in HSE06 and competing phases, with our own scripts for the search, the relaxations and the size correction", "known_error": "As it's run here, against 10 measured levels of interstitials (all in Si or Ge), this method was 0.08 eV off on average, or 7% of the gap (18% at worst), where guessing mid-gap is 27% off. Any that it didn't find in the gap (2) count as at its edge. That passed our mark. For impurities of all sorts it missed our pass mark in Ge, since it lacked over a fifth of the levels and it often mistook the change from one guest to another: 29 levels were 24% of the gap off on average, and mostly too high. The tests of the method as it's run here weren't blind: the calculation, and our rules for which values count, were refined after results on those cases had been seen, though nothing was fitted to them. Formation energies were checked only for 8 interstitial 3d metals in Si, and were 0.43 eV (16%) from measured ones on average, and mostly too low.", "formation_energies": "They are VASP's, all raised by 0.02 eV, which is our DFT code's difference from it on single points at a charge of +1, each with its own elements. That is because VASP's PAW files here are lighter."}, "values": {"host_band_gap_in_HSE06_eV": 0.8, "stable_charges": [1, 0], "transition_levels": [{"charges": "+1/0", "rests_on": "a hydrogen-like model with r²SCAN's band mass", "above_valence_band_eV": 0.8, "below_conduction_band_eV": 0.0, "kind": "shallow donor"}], "formation_energy_with_fermi_level_at_valence_band_top_eV": {"+1": 0.65, "0": 1.45}, "formation_energy_with_fermi_level_in_mid_gap_eV": 1.05, "growth_for_these_energies": {"favours_the_defect": "most", "chemical_potentials_from_elements_at_0_K_eV": {"Na": -1.24}, "in_equilibrium_with": ["elemental Pb", "solid Na₂S from the Materials Project"]}}, "bader_charges": {"method": "Bader's partition of r²SCAN+rVV10's density in our DFT code, on VASP's structures and spins, in units of e. They are usually much smaller than formal charges.", "by_the_cell's_charge": {"+1": {"guest": 0.81, "nearest_neighbours": [{"element": "Pb", "count": 4, "mean_charge": 0.99, "in_the_perfect_crystal": 1.06}, {"element": "S", "count": 4, "mean_charge": -1.1, "in_the_perfect_crystal": -1.06}]}}}, "second_code": {"method": "Our DFT code repeated the stable states in r²SCAN+rVV10 as single points on VASP's structures and spins, with its own PAW files and its own energies of the elements. It then searched each for a lower electronic state, with the spin free and the atoms held. The structures, the band edges, any change in a larger supercell and any hydrogen-like estimate are taken from the first calculation, so those aren't checked.", "formation_energy_from_the_elements_in_mid_gap": {"VASP_eV": -0.21, "dft_eV": -0.19, "difference_as_percent": 10.6}, "search_by_charge": {"+1": "It found no state more than 0.05 eV lower."}}}, "HSE06": {"method": {"name": "HSE06 supercell at one k-point, with the atoms relaxed from where r²SCAN+rVV10 left them after a search in PBEsol, and corrected for its size, with r²SCAN+rVV10's changes of energy in a larger supercell of 128 atoms at four k-points", "program": "Our DFT code, after the semilocal runs in VASP 6.6.1, with our own scripts for the search, the relaxations and the size correction", "known_error": "As it's run here, against 9 measured levels of interstitials (all in Si or Ge), this method was 0.13 eV off on average, or 12% of the gap (28% at worst), where guessing mid-gap is 26% off. Any that it didn't find in the gap (2) count as at its edge. That missed our pass mark, since it lacked over a fifth of the levels. It gave no value for 1 more. For impurities of all sorts it missed our pass mark in Ge, since it lacked over a fifth of the levels and it often mistook the change from one guest to another: 30 levels were 24% of the gap off on average, and mostly too high. The tests of the method as it's run here weren't blind: the calculation, and our rules for which values count, were refined after results on those cases had been seen, though nothing was fitted to them."}, "values": {"host_band_gap_eV": 0.8, "stable_charges": [1, 0], "transition_levels": [{"charges": "+1/0", "rests_on": "a hydrogen-like model with r²SCAN's band mass", "above_valence_band_eV": 0.8, "below_conduction_band_eV": 0.0, "kind": "shallow donor"}]}}, "DD-RSH-CAM": {"method": {"name": "DD-RSH-CAM supercell at one k-point, with the atoms relaxed from where r²SCAN+rVV10 left them after a search in PBEsol, and corrected for its size, with r²SCAN+rVV10's changes of energy in a larger supercell of 128 atoms at four k-points", "program": "Our DFT code, after the semilocal runs in VASP 6.6.1, with our own scripts for the search, the relaxations and the size correction", "known_error": "As it's run here, against 9 measured levels of interstitials (all in Si or Ge), this method was 0.23 eV off on average, or 20% of the gap (54% at worst), and mostly too high, where guessing mid-gap is 26% off. Any that it didn't find in the gap (2) count as at its edge. That missed our pass mark, since it lacked over a fifth of the levels. It gave no value for 1 more. For impurities of all sorts it missed our pass mark in Ge, since it lacked over a fifth of the levels and it often mistook the change from one guest to another: 30 levels were 23% of the gap off on average, and mostly too high. The tests of the method as it's run here weren't blind: the calculation, and our rules for which values count, were refined after results on those cases had been seen, though nothing was fitted to them."}, "values": {"host_band_gap_eV": 0.59, "stable_charges": [1, 0], "transition_levels": [{"charges": "+1/0", "rests_on": "a hydrogen-like model with r²SCAN's band mass", "above_valence_band_eV": 0.59, "below_conduction_band_eV": 0.0, "kind": "shallow donor"}]}}}, "agreement": "The functionals r²SCAN+rVV10, HSE06 and DD-RSH-CAM agree that this defect can turn positive (a donor level), and that it is stable at a charge of +1 and 0. A level counts here however deep it is, and needn't dope the crystal. The one level that can be compared is (+1/0): r²SCAN+rVV10, HSE06 and DD-RSH-CAM make it shallow by the same hydrogen-like model, and differ by under 1% of the gap. These results aren't independent: the hybrids start from r²SCAN+rVV10's structures and spins, or from each other's, and try no other charge, and r²SCAN+rVV10 takes HSE06's band edges.", "formation_energy_from_the_elements_in_mid_gap": {"about": "The guest comes from its element at 0 K, and any atom that it replaces returns to its own, so no compound limits their chemical potentials. The Fermi level is in the middle of HSE06's gap, and each method has its own lowest charge there. The elements have r²SCAN's structures and magnetic orders in each method, but for weak moments and moves worth under 0.05 eV, and any change that r²SCAN found in a larger supercell is added in each. Unless it's noted otherwise, the r²SCAN and rev-vdW-DF2 values are VASP's, shifted by our DFT code's difference from it on single points in r²SCAN. The HSE06 value comes from the same code and supercells as its levels, with no dispersion forces. The rev-vdW-DF2 value comes from single points in VASP on r²SCAN's structures and spins, at each charge within 0.5 eV of the lowest in r²SCAN. HSE06's and rev-vdW-DF2's formation energies haven't been checked against measurements.", "r²SCAN+rVV10": {"program": "VASP, shifted towards our DFT code", "charge": 1, "energy_eV": -0.19}, "HSE06": {"program": "our DFT code", "charge": 1, "energy_eV": -0.02, "by_charge_with_fermi_level_at_valence_band_top_eV": {"+1": -0.42}}, "rev-vdW-DF2": {"program": "VASP, shifted towards our DFT code", "charge": 1, "energy_eV": 0.16}, "agreement": {"on_the_sign": "they disagree", "spread_eV": 0.35, "spread_as_percent_of_the_mean_size": 284}}, "explaining_quantities": {"about": "These are for the first supercell, and the charges that came out stable, except those whose energy is only an estimate. Each functional relaxes from the last one's structure, and stops once it's predicted to gain under 8 meV more (16 in r²SCAN, after its first step), so distances may be a few hundredths of an Å off its own minimum, or still the last one's. One k-point can split bonds that should be equal, by as much as 6% for a soft centre in a narrow gap, and so a splitting of that size doesn't show a real distortion. A guest's move off its site may be false too. Orbitals are Kohn–Sham ones at the supercell's one k-point, which misses the band edges, and count from that functional's own valence-band top with no correction for the cell's charge, so they aren't transition levels. The nearest atoms needn't all be bonded.", "host_band_edges_on_r²SCAN+rVV10's_structure_with_the_mean_potentials_aligned": {"r²SCAN+rVV10": {"valence_band_top_eV": 0.0, "conduction_band_bottom_eV": 0.6}, "HSE06": {"valence_band_top_eV": -0.15, "conduction_band_bottom_eV": 0.66}}, "host_static_permittivity_in_r²SCAN_principal_values": [217.1, 217.1, 217.1], "r²SCAN+rVV10": {"moments_and_shares": "within VASP's atomic spheres", "by_charge": {"+1": {"no_atom_moved_in_this_functional": true, "nearest_atoms_Å": {"S": [2.67, 2.67, 2.67, 2.69], "Pb": [2.91, 2.92, 2.92, 2.92]}, "largest_move_of_a_host_atom_Å": 0.36, "the_cell's_moment_μB": 0, "highest_filled_orbital": {"eV": -0.37, "percent_on_the_guest": 0}, "lowest_empty_orbital": {"eV": 0.89, "percent_on_the_guest": 1}}}}, "HSE06": {"moments_and_shares": "Hirshfeld's and Voronoi's, in our DFT code", "by_charge": {"+1": {"nearest_atoms_Å": {"S": [2.71, 2.71, 2.71, 2.71], "Pb": [2.93, 2.94, 2.94, 2.94]}, "largest_move_of_a_host_atom_Å": 0.37, "the_cell's_moment_μB": 0, "highest_filled_orbital": {"eV": -0.42, "percent_on_the_guest": 0}, "lowest_empty_orbital": {"eV": 1.14, "percent_on_the_guest": 2}}}}, "DD-RSH-CAM": {"moments_and_shares": "Hirshfeld's and Voronoi's, in our DFT code", "by_charge": {"+1": {"nearest_atoms_Å": {"S": [2.7, 2.7, 2.7, 2.7], "Pb": [2.93, 2.93, 2.93, 2.93]}, "largest_move_of_a_host_atom_Å": 0.36, "the_cell's_moment_μB": 0, "highest_filled_orbital": {"eV": -0.45, "percent_on_the_guest": 0}, "lowest_empty_orbital": {"eV": 0.94, "percent_on_the_guest": 2}}}}}, "structure": {"host": {"relaxed_in": "r²SCAN+rVV10", "relaxed_by": "our DFT code", "cell": {"a": 5.942}, "sites": [["Pb", "4a", 0, 0, 0], ["S", "4b", 0.5, 0.5, 0.5]], "starting_structure": "a measured one from the Crystallography Open Database"}, "defect_in_r²SCAN+rVV10": {"supercell_vectors_Å": [[8.913, 0.0, -8.913], [0.0, 8.913, -8.913], [8.913, 8.913, 0.0]], "the_16_nearest_atoms_from_the_guest_by_charge_Å": {"+1": [["S", 1.55, 1.54, -1.53], ["S", -1.53, 1.54, 1.55], ["S", -1.54, -1.55, -1.54], ["S", 1.55, -1.55, 1.55], ["Pb", -1.69, 1.66, -1.69], ["Pb", -1.67, -1.69, 1.7], ["Pb", 1.7, 1.66, 1.7], ["Pb", 1.7, -1.69, -1.67], ["Pb", 1.51, 1.48, -4.42], ["Pb", -4.42, 1.48, 1.51], ["Pb", -1.48, -1.52, -4.42], ["Pb", -4.42, -1.52, -1.49], ["Pb", -1.48, 4.43, 1.51], ["Pb", 1.51, 4.43, -1.48], ["Pb", 4.43, 1.48, -1.49], ["Pb", -1.49, 1.49, 4.43]]}}}, "notes": {"on all the methods": ["Charges from +1 to −1 were calculated, in a supercell of 54 atoms whose images lie 12.6 Å apart. There, at one mean-value k-point, away from Γ, VASP relaxed 21 defect structures with PBEsol, and then, with r²SCAN+rVV10, the best at each charge that the defect held. A relaxation stops, often at its first step in the second functional, once it is predicted to gain under 4 meV more in the first or 8 meV in the second (16 after its first step), and that gain is counted. One that runs out of steps may have up to 50 meV left. The size correction (after Kumagai and Oba) uses a static permittivity of over 200. Of the structures in PBEsol, 16 began from random places, at a charge of +1. An earlier best structure at each such charge was also relaxed further in PBEsol, towards a tolerance of 0.2 meV. Where PBEsol left other forms near the best there, the lowest few were relaxed in r²SCAN+rVV10 too. That stage found no clearly lower state that is counted.", "Only its likeliest places and some random ones were calculated, so a lower one may have been missed.", "A guest that takes a host atom's site, and leaves that atom between the others, can count as this defect too, but the search often misses such forms. The values aren't compared with those of the two as separate defects, which may cost less.", "Only the nearest neighbours are listed, so longer bonds may be left out.", "Every value leaves out spin–orbit coupling, which in r²SCAN+rVV10 narrows the host's gap by 0.48 eV (82%).", "The host was relaxed with its symmetry kept. On a coarser k-mesh that both codes took, VASP's gap with the supercell's PAW files differs from our DFT code's in HSE06 by +0.011 eV (+1.4%), and in DD-RSH-CAM by +0.051 eV (+8.7%). The conduction-band bottom is set by our DFT code's gap, so depths below it from VASP's cells would change by as much against VASP's own.", "DD-RSH-CAM's share of exact exchange comes from the electronic permittivity in r²SCAN, and wasn't made self-consistent. Fitted to the screening in the random-phase approximation on r²SCAN's bands, its inverse range is 1.22 Å⁻¹.", "Spin–orbit coupling closes the host's gap in r²SCAN, or nearly does, and may invert its bands, so that gap's change may understate how far the edges move.", "The search can still miss a lower structure. In 91 settled defects of a random sample, twelve further random starting structures at each charge that they held lowered the least energy at some Fermi level by over 0.1 eV in 11, in r²SCAN's first supercell. The median of those falls was 0.4 eV (17% of the gap), and the largest 1.9 eV. Counting unstable charges too, 27 of 424 states fell by over 0.1 eV. This record's search had one more round than was tested there, and how often that still misses a structure wasn't measured.", "To scale any error here, 0.1 eV is 12% of this crystal's gap in HSE06. The tests and other runs of ours that the methods' notes cite mostly used earlier builds of the programs."], "on r²SCAN+rVV10": ["Aligned by the mean electrostatic potential, HSE06's valence-band top lies 0.15 eV below r²SCAN+rVV10's, and its conduction-band bottom 0.06 eV above r²SCAN+rVV10's, whose gap is 0.60 eV with the supercell's settings. Unless it is said below, a deep level stays put while those edges move, so its depth changes by that edge's shift.", "With r²SCAN+rVV10, VASP also relaxed the states that are stable or nearly so in a larger supercell, of 128 atoms whose images lie 16.8 Å apart, and corrected them likewise. That changed their energies by −0.07 eV at +1. In that cell they and the perfect crystal were last relaxed with four k-points in place of one, which by itself changed their energies by up to 0.01 eV. The results include those changes, while the structures are the first cell's. Any other charge takes the change of the nearest one that was repeated. Counting from the valence-band top, the first cell alone gave (+1/0) shallow, under 0.01 eV from the conduction-band bottom by a hydrogen-like model.", "The level (+1/0) is shallow: no deeper state of its electron was found by a search that began in PBEsol, and a hydrogen-like model with a calculated band mass of 0.19 free-electron masses binds it by under 0.01 eV.", "At a charge of +1, it has 4 S at 2.68 Å and 4 Pb at 2.92 Å.", "From its element at 0 K, whatever else that would form, it costs 1.24 eV less.", "The chemical potentials rest on energies at 0 K in r²SCAN+rVV10, by our DFT code, of the elements, the host and any competing phases, each relaxed within its symmetry and searched for lower magnetic states in small cells. Those phases were picked from lists of known and predicted crystals by earlier calculations and learned potentials' estimates, so one may have been missed. Unmeasured cells that seem to be only the host with a little of the guest weren't counted."], "on HSE06": ["Our DFT code then relaxed the perfect cell and two of the defect's structures in HSE06, on the same lattice but without dispersion forces. The perfect cell's atoms hardly moved. The valence-band top is the perfect cell's highest level, moved by HSE06's step from its k-point to the true top, and the gap of 0.8 eV is HSE06's by our DFT code.", "At each structure's end our DFT code searched for a lower electronic state, with the net spin free. The atoms were held in that search, so it can miss a state that is lower only once they have moved. For the states that count it found none more than 0.03 eV lower.", "With r²SCAN+rVV10, VASP also relaxed the states that are stable or nearly so in a larger supercell, of 128 atoms whose images lie 16.8 Å apart, and corrected them likewise. That changed their energies by −0.07 eV at +1. In that cell they and the perfect crystal were last relaxed with four k-points in place of one, which by itself changed their energies by up to 0.01 eV. HSE06 wasn't run in that cell, and its energies at those charges are given the same changes. Any other charge takes the change of the nearest one that was repeated.", "As the Fermi level rises through the gap, the defect's charge goes from +1 to 0. (+1/0) is shallow: no deeper state of its electron was found, and a hydrogen-like model with a calculated band mass of 0.19 free-electron masses binds it by under 0.01 eV. No negative state was found to be stable in the gap.", "Counting from the valence-band top, the study from r²SCAN+rVV10's energies, in the same gap, has (+1/0) shallow, under 0.01 eV from the conduction-band bottom by a hydrogen-like model.", "At a charge of +1, it has 4 S at 2.71 Å and 4 Pb at 2.94 Å.", "In HSE06 some of the charge is in a band at a charge of 0, so that state is left out.", "The defect's own relaxation in HSE06 gained 0.03 eV at +1.", "These further numbers aren't settled. A state at a charge of 0 isn't counted, since some of the charge is in a band. If it is counted, then by HSE06's own states, at +1 and 0, (+1/0) lies 0.21 eV inside the conduction band. The energy of so spread an electron depends on the cell. At its one k-point, the perfect crystal's lowest empty level lies 0.35 eV above the conduction-band bottom, and the electron gains up to 0.09 eV by exchange with itself.", "A shallow level's depth isn't the hybrid's own, since the model takes the mass and permittivity that the study in r²SCAN used."], "on DD-RSH-CAM": ["Our DFT code then relaxed the perfect cell and two of the defect's structures in DD-RSH-CAM, on the same lattice but without dispersion forces. The perfect cell's atoms hardly moved. The valence-band top is the perfect cell's highest level, moved by DD-RSH-CAM's step from its k-point to the true top, and the gap of 0.6 eV is DD-RSH-CAM's by our DFT code. DD-RSH-CAM's share of exact exchange falls from 100% at short range to 7% at long range, which is the inverse of the crystal's electronic permittivity, and is half way between at 0.4 Å.", "At each structure's end our DFT code searched for a lower electronic state, with the net spin free. The atoms were held in that search, so it can miss a state that is lower only once they have moved. For the states that count it found none more than 0.03 eV lower.", "With r²SCAN+rVV10, VASP also relaxed the states that are stable or nearly so in a larger supercell, of 128 atoms whose images lie 16.8 Å apart, and corrected them likewise. That changed their energies by −0.07 eV at +1. In that cell they and the perfect crystal were last relaxed with four k-points in place of one, which by itself changed their energies by up to 0.01 eV. DD-RSH-CAM wasn't run in that cell, and its energies at those charges are given the same changes. Any other charge takes the change of the nearest one that was repeated.", "As the Fermi level rises through the gap, the defect's charge goes from +1 to 0. (+1/0) is shallow: no deeper state of its electron was found, and a hydrogen-like model with a calculated band mass of 0.19 free-electron masses binds it by under 0.01 eV. No negative state was found to be stable in the gap.", "Counting from the valence-band top, the study from r²SCAN+rVV10's energies, in HSE06's gap of 0.8 eV, has (+1/0) shallow, under 0.01 eV from the conduction-band bottom by a hydrogen-like model.", "At a charge of +1, it has 4 S at 2.70 Å and 4 Pb at 2.93 Å.", "In DD-RSH-CAM some of the charge is in a band at a charge of 0, so that state is left out.", "The defect's own relaxation in DD-RSH-CAM gained 0.02 eV at +1.", "These further numbers aren't settled. A state at a charge of 0 isn't counted, since some of the charge is in a band. If it is counted, then by DD-RSH-CAM's own states, at +1 and 0, (+1/0) lies 0.20 eV inside the conduction band. The energy of so spread an electron depends on the cell. At its one k-point, the perfect crystal's lowest empty level lies 0.37 eV above the conduction-band bottom, and the electron gains up to 0.12 eV by exchange with itself.", "A shallow level's depth isn't the hybrid's own, since the model takes the mass and permittivity that the study in r²SCAN used."]}, "run_times": ["HSE06 single point, with a search for lower states, in our DFT code (54 atoms): 236 s on 8 vCPUs (AMD EPYC).", "HSE06 relaxation, with a search for lower states, in our DFT code, 3 runs (54 to 55 atoms): 85 to 636 s each on 8 vCPUs (AMD EPYC, Intel Xeon).", "HSE06 band edges of the host in our DFT code (2 atoms): 5 s on 16 vCPUs (AMD EPYC).", "DD-RSH-CAM single point, with a search for lower states, in our DFT code (54 atoms): 211 s on 8 vCPUs (AMD EPYC).", "DD-RSH-CAM relaxation, with a search for lower states, in our DFT code, 3 runs (54 to 55 atoms): 161 to 1,082 s each on 8 vCPUs (AMD EPYC, Intel Xeon).", "DD-RSH-CAM band edges of the host in our DFT code (2 atoms): 6 s on 16 vCPUs (AMD EPYC).", "HSE06 single point of a reference in our DFT code (1 atoms): 14 s on 8 vCPUs (AMD EPYC).", "r²SCAN+rVV10 single point, with a search for lower states, in our DFT code, 2 runs (54 to 55 atoms): 29 to 110 s each on 8 vCPUs (AMD EPYC).", "r²SCAN+rVV10 single point of a reference in our DFT code (1 atoms): 8 s on 8 vCPUs (Intel Xeon)."]}